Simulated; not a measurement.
{"formula": "C18H34N4O10U", "space_group": "P-1", "property": "spin–orbit splittings at the band edges", "method": {"name": "r²SCAN with spin–orbit coupling", "program": "dft", "known_error": "In our tests on 11 semiconductors with no atom heavier than tellurium, r²SCAN's split-off energies were typically 5% under the measured ones (in Carrier and Wei, arXiv:cond-mat/0403409), while its gaps are usually too narrow, and its spin splittings have had only one test against measurement (Sakano et al., arXiv:1205.3005)."}, "notes": ["The bands, and so the gap, were made self-consistent with spin–orbit coupling, with no atom moved.", "The crystal has an inversion, which with time reversal keeps every level twofold, so no band's spins are split.", "Coordinates of k are in the reciprocal axes of the conventional cell.", "The remaining notes are on the crystal's structure and ground state.", "In a crystal of molecules, the gap in r²SCAN+rVV10 was typically 35 to 45% narrower than by G₀W₀ in our tests.", "With spin–orbit coupling a gap in r²SCAN+rVV10 is usually too narrow, so it needn't be nearer the real one than the gap without."], "values": {"r²SCAN_gap_without_the_coupling_eV": 2.2, "r²SCAN_gap_with_the_coupling_eV": 2.01, "valence_top_at": "near k = (−0.48, 0.44, 0.02)", "conduction_bottom_at": "near k = (−0.48, 0.44, 0.02)", "valence_spin_splitting_meV": 0, "valence_spin_splitting_coefficient_α_eV_Å": 0, "conduction_spin_splitting_meV": 0, "conduction_spin_splitting_coefficient_α_eV_Å": 0}, "structure": {"cell": {"a": 7.121, "b": 8.916, "c": 10.146, "alpha": 105.45, "beta": 102.95, "gamma": 98.11}, "sites": [["N", "2i", 0.2312, 0.2458, 0.2712], ["N", "2i", 0.2773, 0.3022, 0.7609], ["H", "2i", 0.0262, 0.7142, 0.5017], ["H", "2i", 0.0832, 0.8642, 0.4247], ["H", "2i", 0.1081, 0.6723, 0.2111], ["H", "2i", 0.1111, 0.5202, 0.2902], ["H", "2i", 0.1419, 0.6225, 0.9538], ["H", "2i", 0.1903, 0.4497, 0.9982], ["H", "2i", 0.1827, 0.6548, 0.7272], ["H", "2i", 0.2137, 0.4985, 0.5891], ["H", "2i", 0.2649, 0.7621, 0.4822], ["H", "2i", 0.2851, 0.9445, 0.7389], ["H", "2i", 0.3823, 0.5856, 0.9779], ["H", "2i", 0.3737, 0.8864, 0.2981], ["H", "2i", 0.4228, 0.3273, 0.6056], ["H", "2i", 0.4105, 0.5955, 0.7439], ["H", "2i", 0.3966, 0.0534, 0.5713], ["H", "2i", 0.4717, 0.0781, 0.8836], ["H", "2i", 0.4224, 0.6174, 0.2191], ["U", "1a", 0, 0, 0], ["C", "2i", 0.0481, 0.6239, 0.2847], ["C", "2i", 0.1082, 0.7479, 0.4313], ["C", "2i", 0.1762, 0.4388, 0.7792], ["C", "2i", 0.2255, 0.5289, 0.9378], ["C", "2i", 0.2352, 0.1802, 0.8088], ["C", "2i", 0.2511, 0.5521, 0.704], ["C", "2i", 0.3694, 0.0671, 0.7818], ["C", "2i", 0.4497, 0.2964, 0.7038], ["C", "2i", 0.4724, 0.1235, 0.6812], ["O", "2i", 0.1021, 0.1656, 0.8706], ["O", "2i", 0.135, 0.1127, 0.2679], ["O", "2i", 0.2088, 0.9133, 0.9918], ["O", "2i", 0.2224, 0.2645, 0.1498], ["O", "2i", 0.3238, 0.3484, 0.3812]], "relaxed_in": "r²SCAN+rVV10", "starting_structure": "a measured one from the Crystallography Open Database"}, "ground_state": {"method": "r²SCAN+rVV10", "program": "dft", "energy_above_hull_meV_per_atom": 236, "magnetic_order": "none"}, "notes_on_the_results": {"notes": ["Without the coupling, the conduction edge at the zone-boundary point k = (0, 0.5, −0.5) has three levels within 83 meV. With it, the second pair of levels there lies 78 meV higher than the first, and the third 754 meV higher. The closest fit to one threefold level has a split-off energy of 409 meV. That doesn't count as a value, since they may be unrelated f levels of U.", "Without the coupling, the valence edge isn't a threefold level that lies clear of the other bands, so it gets no split-off energy.", "The remaining notes are on the crystal's structure and ground state.", "Its volume ends 6% smaller than in the measured structure from which it began. The calculation leaves out thermal and zero-point expansion."]}, "run_times": {"this_property": ["r²SCAN single point, 2 runs (67 atoms): 14 s (20 k-points) and 26 s (80 k-points) on 16 vCPUs (Intel Xeon).", "r²SCAN single point with band energies, 3 runs (67 atoms, 20 k-points): from 17 s (bands at 30 k-points) to 27 s (bands at 77 k-points) on 16 vCPUs, summing to 67 s.", "r²SCAN+SOC single point with band energies (67 atoms, 20 k-points, with a search for the band edges over many further k-points): 57 s on 16 vCPUs (Intel Xeon).", "Together these used 44 vCPU-minutes."]}}